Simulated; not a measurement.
{"material": "TiAl(101) on NiSi₂(111) (fluorite structure)", "family": "metal films on ceramics with which they would react", "design": {"metal": "TiAl(101)", "substrate": "NiSi2(111)"}, "interface": "TiAl(101) on NiSi₂(111) (fluorite structure)", "metal_structure": "L1₀", "model": "A clean film on a clean face, at 0 K. It is strained to a common cell with at least six of its atoms to a layer, and never to a smaller one or a multiple of that, even where the two lattices match, so it usually meets the face at many different sites. The work of adhesion is the work to part them, or twice the metal's surface energy if that is less. The contact angle follows from it by the Young–Dupré equation.", "method": "r²SCAN+rVV10 with PAW at 450 eV, in the DFT code. The learned potential PET-MAD searched for the face's reconstruction and the film's placing, and DFT relaxed the lowest that it found, with the ceramic's lower half held and the film's outer layers rigid. There is no dipole correction. Each material's crystal and surface energy, and an insulator's band edges, were calculated once beforehand, and aren't among this design's timed runs.", "check_against_measurements": {"summary": "This method failed its check. On 45 pairs that would react, changes in the work of adhesion were 1.3 J/m² from those of liquid drops, mostly read at second hand, where 0.45 was allowed and predicting none gives 0.94. Under half of the large changes had the right sign. The drops' works were divided by 0.78, for temperature. A real drop lies on the products of its reaction, while this film lies on the unreacted crystal. The angle was not scored, and the height and any barrier are unchecked.", "properties": {}}, "warnings": ["The film is perfectly ordered, and none of its elements is let gather at a face. Its contact angle is only formal."], "work_of_adhesion_J_per_m2": 2.82, "work_to_part_J_per_m2": 2.82, "work_to_part_before_sides_relax_J_per_m2": 3.17, "work_to_part_by_PET_MAD_J_per_m2": 2.58, "given_back_as_sides_relax_J_per_m2": {"film": 0.24, "ceramic": 0.11}, "contact_angle_degrees": 68, "metal_surface_energy_J_per_m2": 2.05, "ceramic_surface_energy_mean_of_both_faces_J_per_m2": 1.33, "first_layer_above_highest_ceramic_atom_angstrom": 2.02, "first_layer_to_nearest_ceramic_atom": {"Al–Si": {"least_angstrom": 2.44, "mean_angstrom": 2.59, "film_atoms": 7, "film_atoms_near_the_least": 6, "near_means_within_angstrom": 0.35}, "Al–Ni": {"least_angstrom": 2.86, "mean_angstrom": 3.17, "film_atoms": 7, "film_atoms_near_the_least": 3, "near_means_within_angstrom": 0.35}, "Ti–Si": {"least_angstrom": 2.43, "mean_angstrom": 2.55, "film_atoms": 7, "film_atoms_near_the_least": 7, "near_means_within_angstrom": 0.35}, "Ti–Ni": {"least_angstrom": 2.84, "mean_angstrom": 3.09, "film_atoms": 7, "film_atoms_near_the_least": 5, "near_means_within_angstrom": 0.35}}, "in_the_top_angstrom_of_a_cell_of_the_bare_face": "1 Si and 1 Ni", "area_angstrom2": 100.1, "film_principal_strains": [0.0241, 0.009], "angle_as_laid_between_film_shortest_in_plane_bond_and_face_shortest_repeat_degrees": 19.1, "k_mesh": [4, 2, 1], "crystals": ["NiSi₂ is indexed in Fm-3m, with a = 5.376 Å, as DFT relaxed it. It started from the Crystallography Open Database's entry 1537763, which PET-MAD relaxed first.", "TiAl is indexed in P4/mmm, with a = 2.806 Å, c = 4.057 Å, as DFT relaxed it. It started from the Materials Project's entry mp-1953, which PET-MAD relaxed first."], "structure_relaxed_by_PET_MAD": {"cell_angstrom": [[7.603, 0.0, 0.0], [0.0, 13.169, 0.0], [0.0, 0.0, 27.608]], "elements": ["Si", "Si", "Si", "Si", "Si", "Si", "Si", "Si", "Ni", "Ni", "Ni", "Ni", "Ni", "Ni", "Ni", "Ni", "Si", "Si", "Si", "Si", "Si", "Si", "Si", "Si", "Si", "Si", "Si", "Si", "Si", "Si", "Si", "Si", "Ni", "Ni", "Ni", "Ni", "Ni", "Ni", "Ni", "Ni", "Si", "Si", "Si", "Si", "Si", "Si", "Si", "Si", "Si", "Si", "Si", "Si", "Si", "Si", "Si", "Si", "Ni", "Ni", "Ni", "Ni", "Ni", "Ni", "Ni", "Ni", "Si", "Si", "Si", "Si", "Si", "Si", "Si", "Si", "Ti", "Ti", "Ti", "Ti", "Ti", "Ti", "Ti", "Al", "Al", "Al", "Al", "Al", "Al", "Al", "Ti", "Ti", "Ti", "Ti", "Ti", "Ti", "Ti", "Al", "Al", "Al", "Al", "Al", "Al", "Al", "Ti", "Ti", "Ti", "Ti", "Ti", "Ti", "Ti", "Al", "Al", "Al", "Al", "Al", "Al", "Al", "Ti", "Ti", "Ti", "Ti", "Ti", "Ti", "Ti", "Al", "Al", "Al", "Al", "Al", "Al", "Al"], "positions_angstrom": [[3.792, 8.774, 5.5], [5.692, 12.066, 5.5], [3.792, 2.19, 5.5], [5.692, 5.482, 5.5], [7.593, 8.774, 5.5], [1.891, 12.066, 5.5], [7.593, 2.19, 5.5], [1.891, 5.482, 5.5], [1.894, 7.679, 6.205], [3.795, 10.971, 6.205], [1.894, 1.094, 6.205], [3.795, 4.387, 6.205], [5.696, 7.679, 6.205], [7.597, 10.971, 6.205], [5.696, 1.094, 6.205], [7.597, 4.387, 6.205], [7.597, 6.582, 6.907], [1.895, 9.874, 6.907], [7.597, 13.166, 6.907], [1.895, 3.289, 6.907], [3.796, 6.582, 6.907], [5.696, 9.874, 6.907], [3.796, 13.166, 6.907], [5.696, 3.289, 6.907], [1.898, 7.68, 8.491], [3.799, 10.973, 8.491], [1.898, 1.096, 8.491], [3.799, 4.388, 8.491], [5.7, 7.68, 8.491], [7.601, 10.973, 8.491], [5.7, 1.096, 8.491], [7.601, 4.388, 8.491], [0.0, 6.584, 9.264], [1.901, 9.877, 9.264], [0.0, 0.0, 9.264], [1.901, 3.292, 9.264], [3.802, 6.584, 9.264], [5.702, 9.877, 9.264], [3.802, 0.0, 9.264], [5.702, 3.292, 9.264], [3.815, 8.781, 10.019], [5.692, 12.062, 10.025], [3.789, 2.207, 10.09], [5.71, 5.488, 9.963], [7.612, 8.771, 10.021], [1.887, 12.057, 10.008], [7.6, 2.199, 10.076], [1.904, 5.491, 10.038], [7.637, 6.579, 11.566], [1.971, 9.846, 11.605], [7.57, 13.16, 11.601], [1.853, 3.332, 11.677], [3.822, 6.59, 11.598], [5.778, 9.858, 11.6], [3.754, 13.175, 11.619], [5.663, 3.276, 11.63], [3.938, 8.779, 12.328], [5.652, 12.092, 12.334], [3.72, 2.256, 12.51], [5.723, 5.481, 12.2], [7.709, 8.729, 12.324], [1.835, 12.01, 12.309], [7.576, 2.161, 12.447], [1.89, 5.535, 12.362], [2.091, 7.75, 13.105], [3.772, 10.943, 13.122], [1.881, 0.963, 13.049], [3.86, 4.575, 13.171], [5.866, 7.553, 13.126], [7.492, 10.944, 13.059], [5.624, 1.116, 13.115], [7.527, 4.443, 13.128], [5.255, 11.292, 15.173], [7.405, 13.117, 14.654], [9.472, 15.035, 15.313], [6.062, 18.679, 15.063], [11.634, 16.798, 15.405], [8.233, 20.603, 15.112], [10.605, 22.478, 15.159], [10.065, 12.169, 15.088], [12.215, 14.031, 15.36], [6.771, 15.912, 15.13], [11.005, 19.649, 15.253], [8.955, 17.807, 15.223], [5.596, 21.584, 15.401], [7.883, 10.218, 15.366], [10.564, 13.747, 17.491], [5.081, 15.652, 17.571], [7.231, 17.493, 17.474], [11.572, 21.262, 17.527], [9.4, 19.374, 17.464], [6.184, 9.985, 17.527], [8.386, 11.906, 17.403], [11.08, 10.93, 17.458], [5.708, 12.812, 17.469], [7.771, 14.667, 17.448], [12.144, 18.485, 17.52], [9.945, 16.57, 17.557], [6.697, 20.311, 17.487], [8.899, 22.188, 17.494], [11.577, 12.521, 19.8], [6.146, 14.402, 19.8], [8.318, 16.283, 19.8], [5.06, 20.046, 19.8], [10.491, 18.164, 19.8], [7.232, 21.927, 19.8], [9.405, 10.639, 19.8], [12.12, 9.699, 19.8], [6.689, 11.58, 19.8], [8.862, 13.461, 19.8], [5.603, 17.224, 19.8], [11.034, 15.343, 19.8], [7.775, 19.105, 19.8], [9.948, 20.986, 19.8], [5.028, 11.303, 22.108], [7.201, 13.184, 22.108], [9.373, 15.066, 22.108], [6.114, 18.828, 22.108], [11.545, 16.947, 22.108], [8.287, 20.709, 22.108], [10.459, 22.591, 22.108], [9.916, 12.244, 22.108], [12.088, 14.125, 22.108], [6.658, 16.006, 22.108], [11.002, 19.769, 22.108], [8.83, 17.888, 22.108], [5.571, 21.65, 22.108], [7.744, 10.362, 22.108]]}, "structure_relaxed_by_DFT": {"cell_angstrom": [[7.603, 0.0, 0.0], [0.0, 13.169, 0.0], [0.0, 0.0, 27.608]], "elements": ["Si", "Si", "Si", "Si", "Si", "Si", "Si", "Si", "Ni", "Ni", "Ni", "Ni", "Ni", "Ni", "Ni", "Ni", "Si", "Si", "Si", "Si", "Si", "Si", "Si", "Si", "Si", "Si", "Si", "Si", "Si", "Si", "Si", "Si", "Ni", "Ni", "Ni", "Ni", "Ni", "Ni", "Ni", "Ni", "Si", "Si", "Si", "Si", "Si", "Si", "Si", "Si", "Si", "Si", "Si", "Si", "Si", "Si", "Si", "Si", "Ni", "Ni", "Ni", "Ni", "Ni", "Ni", "Ni", "Ni", "Si", "Si", "Si", "Si", "Si", "Si", "Si", "Si", "Ti", "Ti", "Ti", "Ti", "Ti", "Ti", "Ti", "Al", "Al", "Al", "Al", "Al", "Al", "Al", "Ti", "Ti", "Ti", "Ti", "Ti", "Ti", "Ti", "Al", "Al", "Al", "Al", "Al", "Al", "Al", "Ti", "Ti", "Ti", "Ti", "Ti", "Ti", "Ti", "Al", "Al", "Al", "Al", "Al", "Al", "Al", "Ti", "Ti", "Ti", "Ti", "Ti", "Ti", "Ti", "Al", "Al", "Al", "Al", "Al", "Al", "Al"], "positions_angstrom": [[3.792, 8.774, 5.5], [5.692, 12.066, 5.5], [3.792, 2.19, 5.5], [5.692, 5.482, 5.5], [7.593, 8.774, 5.5], [1.891, 12.066, 5.5], [7.593, 2.19, 5.5], [1.891, 5.482, 5.5], [1.894, 7.679, 6.205], [3.795, 10.971, 6.205], [1.894, 1.094, 6.205], [3.795, 4.387, 6.205], [5.696, 7.679, 6.205], [7.597, 10.971, 6.205], [5.696, 1.094, 6.205], [7.597, 4.387, 6.205], [7.597, 6.582, 6.907], [1.895, 9.874, 6.907], [7.597, 13.166, 6.907], [1.895, 3.289, 6.907], [3.796, 6.582, 6.907], [5.696, 9.874, 6.907], [3.796, 13.166, 6.907], [5.696, 3.289, 6.907], [1.898, 7.68, 8.491], [3.799, 10.973, 8.491], [1.898, 1.096, 8.491], [3.799, 4.388, 8.491], [5.7, 7.68, 8.491], [7.601, 10.973, 8.491], [5.7, 1.096, 8.491], [7.601, 4.388, 8.491], [0.0, 6.584, 9.264], [1.901, 9.877, 9.264], [0.0, 0.0, 9.264], [1.901, 3.292, 9.264], [3.802, 6.584, 9.264], [5.702, 9.877, 9.264], [3.802, 0.0, 9.264], [5.702, 3.292, 9.264], [3.819, 8.782, 10.043], [5.689, 12.068, 10.042], [3.788, 2.208, 10.107], [5.71, 5.491, 9.98], [7.617, 8.772, 10.059], [1.884, 12.059, 10.023], [7.604, 2.2, 10.094], [1.903, 5.5, 10.067], [7.628, 6.593, 11.566], [1.954, 9.853, 11.596], [7.568, 13.168, 11.584], [1.882, 3.338, 11.68], [3.817, 6.596, 11.591], [5.762, 9.863, 11.6], [3.76, 13.174, 11.612], [5.672, 3.28, 11.622], [3.914, 8.791, 12.321], [5.654, 12.095, 12.324], [3.747, 2.221, 12.476], [5.725, 5.49, 12.198], [7.685, 8.753, 12.356], [1.832, 12.026, 12.305], [7.591, 2.169, 12.436], [1.889, 5.552, 12.377], [2.08, 7.764, 13.102], [3.756, 10.956, 13.132], [1.883, 0.979, 13.033], [3.858, 4.541, 13.152], [5.818, 7.562, 13.092], [7.495, 10.962, 13.029], [5.644, 1.12, 13.095], [7.535, 4.434, 13.111], [5.278, 11.296, 15.142], [7.407, 13.102, 14.648], [9.462, 15.026, 15.298], [6.056, 18.662, 15.019], [11.624, 16.792, 15.392], [8.259, 20.554, 15.1], [10.634, 22.462, 15.153], [10.081, 12.172, 15.094], [12.215, 14.04, 15.328], [6.755, 15.911, 15.113], [11.0, 19.623, 15.25], [8.959, 17.786, 15.202], [5.622, 21.549, 15.378], [7.895, 10.19, 15.315], [10.574, 13.72, 17.478], [5.07, 15.648, 17.561], [7.243, 17.464, 17.441], [11.581, 21.244, 17.509], [9.41, 19.352, 17.453], [6.204, 9.953, 17.479], [8.397, 11.89, 17.359], [11.09, 10.911, 17.434], [5.702, 12.802, 17.441], [7.776, 14.655, 17.421], [12.145, 18.471, 17.493], [9.938, 16.547, 17.535], [6.701, 20.292, 17.46], [8.909, 22.177, 17.466], [11.573, 12.515, 19.76], [6.142, 14.396, 19.76], [8.314, 16.278, 19.76], [5.056, 20.04, 19.76], [10.487, 18.159, 19.76], [7.228, 21.922, 19.76], [9.401, 10.634, 19.76], [12.116, 9.693, 19.76], [6.685, 11.574, 19.76], [8.858, 13.456, 19.76], [5.599, 17.218, 19.76], [11.03, 15.337, 19.76], [7.771, 19.1, 19.76], [9.944, 20.981, 19.76], [5.024, 11.297, 22.067], [7.197, 13.179, 22.067], [9.369, 15.06, 22.067], [6.11, 18.823, 22.067], [11.541, 16.941, 22.067], [8.283, 20.704, 22.067], [10.455, 22.585, 22.067], [9.912, 12.238, 22.067], [12.084, 14.119, 22.067], [6.654, 16.001, 22.067], [10.998, 19.763, 22.067], [8.826, 17.882, 22.067], [5.567, 21.644, 22.067], [7.74, 10.357, 22.067]]}, "notes_on_the_results": {"warnings": ["The ceramic itself would cleave for less than the work of adhesion, at 2.67 J/m².", "By PET-MAD's energies of known phases, these two would react, by 0.28 eV an atom. This is their contact before any new phase has grown."]}, "run_times": ["search of a film's placings with PET-MAD (128 atoms): 108 s on 16 vCPUs (AMD EPYC).", "r²SCAN+rVV10 relaxation of a slab, 5 runs (56 to 128 atoms): 30 to 223 s each on 16 vCPUs (AMD EPYC, Intel Xeon)."]}